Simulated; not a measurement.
{"formula": "V6GaSb", "space_group": "Pm-3", "property": "magnetocrystalline anisotropy and orbital moments", "method": {"name": "r²SCAN with spin–orbit coupling, in the projected form, by second variation, summed by tetrahedra, without the spins' canting", "program": "dft", "known_error": "On 20 ferromagnetic metals in our tests, given their measured structures and orders, it had the measured easy direction for 16 and the anisotropy constant within a factor of two for 10, but another order can reverse its sign. r²SCAN has no unique form for spins that can tilt. On 60 random magnets with small cells, in the DFT code but with smearing, older PAW data and coarser k-meshes, the spin–orbit part in its multicollinear form, which we trust less, differed from the projected form's by a median of 21%, and had the other sign for 6."}, "notes": ["The anisotropy is for 0 K, and includes the dipolar energy. We haven't tested the orbital moments against measurements.", "The remaining notes are on the crystal's structure and ground state.", "r²SCAN can give a metal moments that are too large, or that the real one lacks, and can choose the wrong order."], "caution": "Some of these results are doubtful; see the notes after them.", "values": {"anisotropy_constant_MJ_per_m3": 0.013, "anisotropy_energy_meV_per_magnetic_atom": 0.0048, "easy_axis": "c", "hard_axis": "a", "direction_is_clear_of_the_k_point_error": false, "spin_magnetisation_T": 0.12, "orbital_moments_μB": {"spins along c": {"V": -0.006}, "spins along b": {"V": -0.007}}}, "structure": {"cell": {"a": 4.845}, "sites": [["V", "6f", 0.2419, 0, 0.5], ["Ga", "1a", 0, 0, 0], ["Sb", "1b", 0.5, 0.5, 0.5]], "relaxed_in": "r²SCAN", "starting_structure": "a calculated one from the Materials Project"}, "ground_state": {"method": "r²SCAN", "program": "dft", "energy_above_hull_meV_per_atom": 47, "magnetic_order": "ferrimagnetic"}, "notes_on_the_results": {"notes": ["In the calculated order, spins are opposed in all of the V–V pairs at 2.34 Å and in all at 2.50 Å. The real crystal's pattern can be another.", "Spin–orbit coupling is added to the collinear state by second variation. In r²SCAN the spin moments within atomic spheres are V −0.59 to 0.73 μB.", "The easiest direction comes out as c. Spins along b cost 0.0048 meV per magnetic atom more, and along a, the hardest, 0.0367. The barrier between the first two is K = 0.0135 MJ/m³, to within about 0.0111 from the k-points and how they are summed. K is too near its error, so which direction is easier isn't settled. The order has less symmetry than the crystal, and these directions are for one of its domains.", "In meV per magnetic atom, the energy along b less that along c is made of −0.0034 from spin–orbit coupling in second variation with smearing, +0.0079 from removing the smearing and +0.0002 from the dipolar fields between the atoms (without a sample's shape). Half the change in each element's spin–orbit energy is V −0.0053, Ga +0.0005, Sb +0.0014. That splits what two elements cause together equally between them, and would add up to the first part if second order were exact. The shares leave out what removing the smearing adds, so they are at best a rough guide to which element causes the anisotropy.", "Orbital moments are means over a site's atoms, projected on orthogonalised (Löwdin) atomic orbitals, in second variation, and positive where parallel to the atom's spin.", "The anisotropy field 2|K|/M would be 0.279 T and the hardness 1.07, but no field, magnetic hardness or energy product is given as a value, since K's sign isn't settled.", "The dipolar part is summed over the spin density of the run without spin–orbit coupling. It leaves out each atom's field on itself, taking an atom to be all the points that lie nearest to it.", "In its projected form, r²SCAN sees the spin density only along the direction that is being tested, so a tilt of the spins away from that direction has no exchange field. Symmetry lets the spins cant when they lie along some of these directions. The projected form leaves out the energy of that canting, which can exceed the whole anisotropy, and reverse its sign.", "The finest k-mesh has 1,728 points. The directions' energies are summed on it by tetrahedra, which have no smearing but converge more slowly with the k-mesh. The density, the spin and orbital moments and the elements' shares have a Gaussian smearing of 0.1 eV. The PAW data and the cutoff, of 429 eV, are the defaults of the DFT code.", "The remaining notes are on the crystal's structure and ground state.", "In its magnetic order, a distortion strains the crystal by up to 0.5% and shifts atoms by up to 0.02 Å, which is averaged out in the structure that is given."]}, "run_times": {"this_property": ["r²SCAN single point (16 atoms, 216 k-points, spin-polarised): 24 s on 8 vCPUs (Intel Xeon).", "NumPy and SciPy, dipolar sum over the spin density: 5 s on 8 vCPUs (Intel Xeon).", "r²SCAN single point with force-theorem magnetic anisotropy, continued from the converged state (16 atoms, 216 k-points, 1,728-point k-mesh for the non-self-consistent bands, spin-polarised): 3.5 min on 8 vCPUs (Intel Xeon).", "Together these used 32 vCPU-minutes."]}}